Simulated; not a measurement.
{"formula": "AgAsOS", "space_group": "P2_1", "property": "band gap", "method": {"name": "HSE06, without phonons or spin–orbit coupling, but for the values that name the coupling", "program": "dft", "known_error": "In our tests on 80 compounds of Cu or Ag, HSE06 missed the measured gap by 0.35 eV on average, and was usually too narrow."}, "notes": ["HSE06's band edges were sought on its k-mesh, at points where the ground state's bands lie at or near their edges, and where its own levels pointed to a narrower gap. So a place that symmetry doesn't fix is usually taken from those bands, and is only rough.", "Coordinates of k are in the reciprocal axes of the conventional cell."], "structure": {"cell": {"a": 6.328, "b": 4.58, "c": 11.564, "beta": 98.45}, "sites": [["Ag", "2a", 0.028, 0, 0.2024], ["Ag", "2a", 0.3717, 0.6631, 0.9495], ["As", "2a", 0.1645, 0.3381, 0.4767], ["As", "2a", 0.4237, 0.051, 0.7129], ["O", "2a", 0.0827, 0.9628, 0.4762], ["O", "2a", 0.3302, 0.3524, 0.6156], ["S", "2a", 0.1303, 0.9922, 0.8013], ["S", "2a", 0.3861, 0.8477, 0.1513]], "relaxed_in": "r²SCAN", "starting_structure": "a calculated one from the Open Quantum Materials Database"}, "values": {"band_gap_eV": 2.81, "gap_type": "indirect", "valence_top_at": "near k = (0.04, 0, −0.14)", "conduction_bottom_at": "zone-boundary point k = (0, 0, 0.5)", "least_direct_gap_eV": 2.84, "least_direct_gap_at": "near k = (0.02, 0, −0.43)", "band_gap_with_spin_orbit_eV": 2.79}, "ground_state": {"method": "r²SCAN", "program": "dft", "energy_above_hull_meV_per_atom": 46, "band_gap_eV": 2.12, "magnetic_order": "none"}, "notes_on_the_results": {"notes": ["At their nearest, the two edges' k-points lie 0.21 Å⁻¹ apart.", "The gap with spin–orbit coupling is HSE06's, less the 0.02 eV that the coupling takes from the gap in r²SCAN on this structure."]}, "run_times": {"this_property": ["HSE06 single point with band energies (16 atoms, 32 k-points, bands at 4 k-points): 54 s on 16 vCPUs (AMD EPYC).", "r²SCAN+SOC single point with band energies (16 atoms, 32 k-points, with a search for the band edges over many further k-points): 1.7 min on 16 vCPUs (AMD EPYC).", "Together these used 42 vCPU-minutes.", "Of these, the runs added for a study of the band edges with spin–orbit coupling (methods run: r²SCAN+SOC) used 28 vCPU-minutes.", "A calculation may also rest on runs that weren't added for it."]}}